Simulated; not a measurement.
{"series": "Reductive elimination of H–NCO from MH3(NCO), in the gas", "what_changes": "the central atom, M", "about": "These values are gathered from the members' own records, and the series may have further members that aren't given here. A pair of members is compared in the methods that have both. The methods disagree on it if two put it in opposite orders, each by more than any stated margin, and it's otherwise too close to tell if one is within that margin. Signs are counted likewise. A percentage is null where the mean size is within the margin. Agreement between methods doesn't show that they're right.", "quantities": [{"quantity": "the reaction's enthalpy at 298 K, in kJ/mol", "methods_and_checks": ["Single points, in Gaussian bases, on PBE0-D3(BJ) structures, with shared vibrational and spin–orbit terms. CCSD(T) is in a triple-zeta basis, with MP2's correction to quadruple zeta. A member may never have been made. The check that follows covers only the members that are marked as within it. On 16 measured enthalpies of reductive elimination (of H2, CH4, SiH4 or a halogen, mostly from groups 13 and 14), ωB97M-V is off by a mean of 11 kJ/mol (3.7%), and passes the marks that were set beforehand."], "members": [{"member": "SiH3(NCO)", "ωB97M-V": 304.2, "PBE0-D3(BJ)": 316.4, "r²SCAN-D4": 325.7, "ωB97M(2)": 310.3, "CCSD(T)": 307.1}, {"member": "GeH3(NCO)", "ωB97M-V": 177.2, "PBE0-D3(BJ)": 189.1, "r²SCAN-D4": 196.4, "ωB97M(2)": 190.8, "CCSD(T)": 184.9}, {"member": "SnH3(NCO)", "ωB97M-V": 119.9, "PBE0-D3(BJ)": 121.2, "r²SCAN-D4": 126.4, "ωB97M(2)": 125.9, "CCSD(T)": 117.9}], "agreement": {"margin": 4.0, "all methods": {"on_each_member's_sign": {"agree": 3, "disagree": 0}, "on_each_pair's_order": {"agree": 3, "disagree": 0}}, "PBE0-D3(BJ) against ωB97M-V": {"on_each_member's_sign": {"agree": 3, "disagree": 0}, "on_each_pair's_order": {"agree": 3, "disagree": 0}, "mean_difference": 8.47, "mean_absolute_difference_as_percent_of_the_mean_size": 4.2, "mean_absolute_difference_in_changes_between_members_as_percent_of_their_mean_size": 5.9}, "r²SCAN-D4 against ωB97M-V": {"on_each_member's_sign": {"agree": 3, "disagree": 0}, "on_each_pair's_order": {"agree": 3, "disagree": 0}, "mean_difference": 15.7, "mean_absolute_difference_as_percent_of_the_mean_size": 7.8, "mean_absolute_difference_in_changes_between_members_as_percent_of_their_mean_size": 8.1}, "ωB97M(2) against ωB97M-V": {"on_each_member's_sign": {"agree": 3, "disagree": 0}, "on_each_pair's_order": {"agree": 3, "disagree": 0}, "mean_difference": 8.57, "mean_absolute_difference_as_percent_of_the_mean_size": 4.3, "mean_absolute_difference_in_changes_between_members_as_percent_of_their_mean_size": 4.1}, "CCSD(T) against ωB97M-V": {"on_each_member's_sign": {"agree": 3, "disagree": 0}, "on_each_pair's_order": {"agree": 3, "disagree": 0}, "mean_difference": 2.87, "mean_absolute_difference_as_percent_of_the_mean_size": 2.1, "mean_absolute_difference_in_changes_between_members_as_percent_of_their_mean_size": 5.3}}}, {"quantity": "the saddle point's enthalpy over the separate reactants at 298 K, in kJ/mol", "methods_and_checks": ["Single points, in Gaussian bases, on PBE0-D3(BJ) structures, with shared vibrational and spin–orbit terms. CCSD(T) is in a triple-zeta basis, with MP2's correction to quadruple zeta. A member may never have been made. The check that follows covers only the members that are marked as within it. A check on 9 measured activation energies (of β-hydride elimination from alkyls of B, Al and Ga, and of the decay of SiH4, Si2H6 and GeH4) missed its marks, as only 5 gave a saddle in PBE0. With ωB97M-V added for such saddles, 9 of the same cases give one, and ωB97M-V is off by a mean of 10 kJ/mol (6.3%), and most on Si2H6, whose saddle lies under its products. Its changes between like molecules are 83% off, and too few are clear for a verdict."], "members": [{"member": "SiH3(NCO)", "ωB97M-V": 329.1, "PBE0-D3(BJ)": 314.1, "r²SCAN-D4": 310.8, "ωB97M(2)": 335.8, "CCSD(T)": 335.2}, {"member": "GeH3(NCO)", "ωB97M-V": 248.6, "PBE0-D3(BJ)": 235.4, "r²SCAN-D4": 226.2, "ωB97M(2)": 255.8, "CCSD(T)": 250.9}, {"member": "SnH3(NCO)", "ωB97M-V": 221.1, "PBE0-D3(BJ)": 202.2, "r²SCAN-D4": 191.7, "ωB97M(2)": 223.5, "CCSD(T)": 216.1}], "agreement": {"margin": 4.0, "all methods": {"on_each_member's_sign": {"agree": 3, "disagree": 0}, "on_each_pair's_order": {"agree": 3, "disagree": 0}}, "PBE0-D3(BJ) against ωB97M-V": {"on_each_member's_sign": {"agree": 3, "disagree": 0}, "on_each_pair's_order": {"agree": 3, "disagree": 0}, "mean_difference": -15.7, "mean_absolute_difference_as_percent_of_the_mean_size": 5.9, "mean_absolute_difference_in_changes_between_members_as_percent_of_their_mean_size": 5.3}, "r²SCAN-D4 against ωB97M-V": {"on_each_member's_sign": {"agree": 3, "disagree": 0}, "on_each_pair's_order": {"agree": 3, "disagree": 0}, "mean_difference": -23.4, "mean_absolute_difference_as_percent_of_the_mean_size": 8.8, "mean_absolute_difference_in_changes_between_members_as_percent_of_their_mean_size": 10.3}, "ωB97M(2) against ωB97M-V": {"on_each_member's_sign": {"agree": 3, "disagree": 0}, "on_each_pair's_order": {"agree": 3, "disagree": 0}, "mean_difference": 5.43, "mean_absolute_difference_as_percent_of_the_mean_size": 2.0, "mean_absolute_difference_in_changes_between_members_as_percent_of_their_mean_size": 4.4}, "CCSD(T) against ωB97M-V": {"on_each_member's_sign": {"agree": 3, "disagree": 0}, "on_each_pair's_order": {"agree": 3, "disagree": 0}, "mean_difference": 1.13, "mean_absolute_difference_as_percent_of_the_mean_size": 1.7, "mean_absolute_difference_in_changes_between_members_as_percent_of_their_mean_size": 10.3}}}]}